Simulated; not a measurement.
{"material": "amorphous SiO₂/largely crystalline HfO₂ with an oxide layer of Ac", "family": "dipole layers between amorphous silica and largely crystalline hafnia", "design": {"dopant": "Ac", "codopant": null, "share": 50}, "added_cations_1e14_per_cm2": {"Ac": 7.26}, "method": "Learned potentials made this structure. NEP89 quenched the two films, and PET-MAD relaxed them, and then, with every mass set to 25 u, melted the middle of the stack at 5000 K, held it at 3200 K for 4.5 ps, cooled it to 1400 K in 9 ps and then to 100 K, and relaxed it. r²SCAN at 500 eV (PAW, Γ point, dipole correction) then relaxed it for up to 12 steps, towards 0.12 eV/Å. Atoms tagged 0 stayed where the potentials put them, and those tagged 2 moved as one body. The undoped stacks' and crystalline oxides' values were calculated beforehand in the DFT code, with the same PAW files. A threshold shift is the vacuum step of a blank, which is the same stack with a layer of HfO₂, less this stack's.", "check_against_measurements": "This method missed its check: for six elements, differences between mean shifts were 0.32 V off, where 0.25 was allowed and predicting no change gives 0.44. That supports a large change's direction, and not its size. The other quantities are unchecked. No measured shift was compared for Ac.", "limits": "There is no silicon channel, gate metal or fixed charge, and the layer was put at the interface by hand. The potentials have no explicit long-range electrostatics. PET-MAD's energies favour large dipoles more than r²SCAN's do, so it probably exaggerates differences between layers. The slab's free faces can set its gap. The melt's height is fixed by an assumed volume for each oxide, which the added thickness mostly repeats.", "note": "This is one small glass. Its step scatters from glass to glass by 0.6 to 1.2 V, depending on the layer, so only the mean of many is a prediction. A state's shares are as the DFT code divides it among the atoms, and another division would give other shares.", "zero_of_the_shifts": "The blank only adds HfO₂ to HfO₂, which should shift nothing, yet its vacuum step lies 0.26 ± 0.05 V from that of the stack with no layer, for an unknown cause. So the zero of these shifts is unsure by about that much, and those from the blank were mostly more negative than the measured ones.", "threshold_shift_of_all_cells_V": {"mean": -0.705, "standard_error": 0.076, "cells": 128, "mean_from_the_stack_with_no_layer": -0.44}, "r2SCAN": {"vacuum_step_hafnia_less_silica_eV": -0.464, "slab_gap_eV": 3.884, "highest_filled_state_shares": {"O": 0.94, "Si": 0.0, "Hf": 0.01, "Ac": 0.05}, "lowest_empty_state_shares": {"O": 0.48, "Si": 0.02, "Hf": 0.45, "Ac": 0.05}, "threshold_shift_V": -0.765, "largest_force_left_eV_per_angstrom": 0.092, "dopants": {"Ac": {"effective_coordination_number": 5.15, "oxygen_bond_angstrom": 2.517, "share_of_its_oxygens_on_Si": 0.26, "share_of_its_oxygens_on_Hf": 0.65}}, "Si_O_Si_bridges": 45, "oxygens_on_one_Si": 6, "O_O_bonds": 0}, "structure_from_the_learned_potentials": {"cell_angstrom": [10.5, 10.5, 30.0], "elements": "O Si O O Si Si O O O O O Si O Si O Si O O Si O O O O Si Si O Si O Si O Si O O O Si Si O O Si O O O Si O Si O Si Si Si O O O Si Si O O O Si O O O O O O O Si O O O O O O O O O Hf Hf O O O O O O O O Hf O O O O O O O Hf O O O O O O Hf Hf O O O O Hf O Hf Hf O O O Hf Hf O O O O Hf O O O Hf O Hf O O O Hf Hf Hf O Hf O Hf O Hf Hf Hf Hf O O Hf Ac O Ac Ac O Ac O O O O Ac O Ac O O Ac O O O Ac", "tags": "10000011001001100010110110111100101010111001000100110000111000100000101021221112222212211222121221111221111112211112122111212222222222111122111111111111111111111111", "positions_angstrom": [[8.336, 9.394, 9.708], [5.124, 1.172, 6.297], [5.323, 3.706, 8.635], [8.865, 1.651, 6.0], [7.66, 2.62, 6.519], [10.136, 1.412, 6.97], [8.832, 1.017, 13.057], [3.756, 0.327, 10.489], [8.237, 4.099, 6.267], [4.528, 6.225, 8.641], [10.403, 8.502, 12.283], [8.641, 9.618, 8.127], [7.549, 8.554, 5.276], [4.622, 1.375, 11.313], [3.669, 2.613, 11.742], [0.167, 6.698, 8.661], [8.772, 8.165, 7.425], [3.753, 8.69, 9.102], [2.837, 9.965, 9.482], [9.89, 0.076, 7.849], [9.594, 4.132, 10.3], [5.101, 0.79, 12.773], [0.75, 8.021, 7.865], [9.73, 7.186, 11.617], [1.175, 9.504, 11.957], [2.434, 0.303, 8.161], [7.335, 8.59, 10.7], [8.142, 7.403, 11.452], [2.575, 3.717, 11.166], [3.428, 4.628, 10.123], [5.025, 7.752, 8.686], [9.002, 6.321, 5.457], [5.905, 1.842, 10.405], [10.246, 2.674, 7.999], [10.028, 1.531, 12.174], [6.013, 2.256, 8.832], [10.364, 3.12, 12.595], [3.163, 4.462, 7.238], [10.406, 2.85, 9.664], [2.261, 4.69, 12.398], [6.728, 9.536, 11.841], [3.552, 1.296, 5.917], [1.809, 5.321, 6.936], [2.402, 8.99, 12.833], [9.44, 5.14, 6.485], [1.423, 5.681, 8.489], [2.34, 0.419, 6.551], [9.362, 4.281, 11.936], [8.935, 7.883, 5.817], [7.305, 10.165, 7.403], [1.547, 9.51, 10.363], [7.89, 4.101, 12.466], [4.047, 4.688, 8.63], [1.264, 8.144, 6.316], [5.156, 1.198, 7.935], [0.493, 4.634, 6.215], [6.116, 7.897, 9.878], [5.974, 9.887, 13.238], [9.843, 1.57, 10.528], [9.471, 5.82, 7.963], [0.996, 1.225, 6.146], [10.416, 8.448, 5.412], [9.971, 5.776, 12.422], [2.024, 6.709, 6.069], [6.22, 2.295, 5.807], [6.49, 9.203, 6.354], [7.465, 2.416, 8.123], [5.609, 8.139, 7.21], [10.398, 7.059, 10.169], [2.268, 9.375, 6.029], [1.46, 3.012, 10.194], [5.518, 10.246, 5.62], [4.457, 5.054, 24.674], [7.563, 5.097, 17.452], [6.942, 10.303, 22.907], [8.417, 3.303, 24.294], [9.743, 7.086, 20.621], [0.367, 5.311, 20.964], [2.642, 6.435, 19.55], [1.692, 3.3, 22.908], [4.46, 8.552, 24.671], [6.939, 3.304, 22.911], [9.664, 3.312, 22.706], [4.46, 1.553, 24.671], [5.777, 8.426, 21.054], [5.827, 5.054, 23.201], [4.417, 10.305, 22.714], [7.915, 6.372, 20.02], [5.559, 5.759, 13.695], [1.692, 6.8, 22.91], [2.017, 1.548, 24.721], [9.712, 1.555, 24.66], [3.383, 1.139, 20.459], [0.578, 5.05, 23.193], [7.66, 2.504, 15.809], [7.271, 8.554, 24.722], [2.017, 5.048, 24.723], [0.298, 3.368, 18.273], [3.414, 8.967, 20.141], [5.25, 3.44, 18.823], [3.701, 3.648, 17.443], [0.582, 8.549, 23.191], [4.413, 6.805, 22.716], [4.855, 4.289, 16.012], [0.678, 8.565, 21.053], [2.792, 3.626, 19.52], [4.953, 10.287, 20.55], [0.16, 7.321, 16.04], [8.878, 3.263, 17.193], [0.582, 1.549, 23.19], [7.272, 1.552, 24.721], [2.843, 1.999, 16.783], [1.223, 10.39, 18.714], [0.903, 1.466, 17.334], [6.822, 4.798, 19.271], [2.017, 8.551, 24.722], [5.483, 6.781, 18.879], [6.941, 6.803, 22.912], [1.694, 10.3, 22.905], [4.341, 3.032, 20.623], [6.746, 10.304, 14.55], [5.322, 5.0, 20.952], [9.71, 5.055, 24.667], [1.732, 10.34, 20.596], [9.712, 8.552, 24.662], [8.418, 6.801, 24.295], [4.412, 3.308, 22.716], [9.665, 6.804, 22.706], [7.27, 5.053, 24.724], [3.162, 3.299, 24.3], [8.418, 10.301, 24.292], [5.829, 1.552, 23.2], [9.668, 10.304, 22.706], [3.164, 10.299, 24.298], [1.049, 10.338, 16.038], [1.263, 4.876, 19.219], [5.848, 1.616, 21.067], [7.051, 8.24, 19.146], [3.164, 6.799, 24.3], [5.83, 8.553, 23.199], [9.162, 6.551, 17.058], [8.068, 3.264, 19.246], [3.632, 8.732, 16.397], [4.267, 6.947, 20.493], [3.83, 6.759, 12.442], [8.753, 8.831, 19.977], [6.323, 3.503, 14.091], [3.064, 10.287, 14.807], [7.696, 7.932, 17.252], [8.663, 1.03, 20.194], [2.969, 6.534, 14.556], [0.474, 1.302, 21.044], [0.83, 0.536, 12.464], [6.33, 10.126, 19.12], [1.149, 5.052, 14.854], [4.928, 8.724, 13.653], [8.917, 0.363, 15.324], [2.298, 5.076, 17.201], [10.392, 6.536, 18.674], [1.763, 8.211, 17.676], [9.3, 1.192, 17.85], [10.426, 2.348, 15.831], [9.562, 4.88, 16.03], [5.036, 6.806, 15.797]]}, "structure_after_r2SCAN": {"cell_angstrom": [10.5, 10.5, 30.0], "elements": "O Si O O Si Si O O O O O Si O Si O Si O O Si O O O O Si Si O Si O Si O Si O O O Si Si O O Si O O O Si O Si O Si Si Si O O O Si Si O O O Si O O O O O O O Si O O O O O O O O O Hf Hf O O O O O O O O Hf O O O O O O O Hf O O O O O O Hf Hf O O O O Hf O Hf Hf O O O Hf Hf O O O O Hf O O O Hf O Hf O O O Hf Hf Hf O Hf O Hf O Hf Hf Hf Hf O O Hf Ac O Ac Ac O Ac O O O O Ac O Ac O O Ac O O O Ac", "tags": "10000011001001100010110110111100101010111001000100110000111000100000101021221112222212211222121221111221111112211112122111212222222222111122111111111111111111111111", "positions_angstrom": [[8.379, 9.375, 9.695], [5.124, 1.172, 6.297], [5.323, 3.706, 8.635], [8.865, 1.651, 6.0], [7.66, 2.62, 6.519], [10.136, 1.412, 6.97], [8.563, 1.045, 12.885], [3.743, 0.302, 10.468], [8.237, 4.099, 6.267], [4.528, 6.225, 8.641], [10.328, 8.516, 12.246], [8.641, 9.618, 8.127], [7.549, 8.554, 5.276], [4.626, 1.332, 11.28], [3.69, 2.583, 11.692], [0.167, 6.698, 8.661], [8.772, 8.165, 7.425], [3.753, 8.69, 9.102], [2.805, 9.949, 9.483], [9.89, 0.076, 7.849], [9.729, 4.19, 10.196], [5.116, 0.749, 12.724], [0.75, 8.021, 7.865], [9.703, 7.178, 11.598], [1.084, 9.544, 11.915], [2.434, 0.303, 8.161], [7.35, 8.574, 10.657], [8.119, 7.368, 11.401], [2.545, 3.607, 11.087], [3.365, 4.576, 10.072], [5.025, 7.752, 8.686], [9.002, 6.321, 5.457], [5.91, 1.804, 10.383], [10.246, 2.674, 7.999], [9.829, 1.533, 12.099], [6.013, 2.256, 8.832], [10.212, 3.108, 12.52], [3.163, 4.462, 7.238], [10.417, 2.819, 9.639], [2.113, 4.553, 12.277], [6.771, 9.582, 11.736], [3.552, 1.296, 5.917], [1.809, 5.321, 6.936], [2.337, 9.041, 12.731], [9.44, 5.14, 6.485], [1.423, 5.681, 8.489], [2.34, 0.419, 6.551], [9.31, 4.298, 11.791], [8.935, 7.883, 5.817], [7.305, 10.165, 7.403], [1.468, 9.55, 10.307], [7.79, 4.148, 12.121], [4.047, 4.688, 8.63], [1.264, 8.144, 6.316], [5.156, 1.198, 7.935], [0.493, 4.634, 6.215], [6.142, 7.903, 9.823], [5.924, 9.771, 13.102], [9.704, 1.6, 10.447], [9.471, 5.82, 7.963], [0.996, 1.225, 6.146], [10.416, 8.448, 5.412], [9.929, 5.757, 12.367], [2.024, 6.709, 6.069], [6.22, 2.295, 5.807], [6.49, 9.203, 6.354], [7.465, 2.416, 8.123], [5.609, 8.139, 7.21], [10.419, 7.07, 10.164], [2.268, 9.375, 6.029], [1.489, 2.823, 10.121], [5.518, 10.246, 5.62], [4.328, 4.751, 24.231], [7.304, 4.817, 16.987], [6.812, 10.0, 22.464], [8.287, 3.0, 23.85], [9.634, 6.791, 20.17], [0.233, 5.019, 20.566], [2.507, 6.129, 19.172], [1.562, 2.997, 22.465], [4.33, 8.249, 24.228], [6.809, 3.001, 22.468], [9.534, 3.009, 22.263], [4.33, 1.25, 24.228], [5.68, 8.134, 20.619], [5.697, 4.751, 22.758], [4.287, 10.002, 22.271], [7.807, 6.076, 19.55], [5.431, 5.628, 13.473], [1.562, 6.497, 22.467], [1.888, 1.245, 24.278], [9.582, 1.252, 24.217], [3.276, 0.832, 19.97], [0.449, 4.747, 22.75], [7.526, 2.16, 15.543], [7.142, 8.251, 24.279], [1.887, 4.745, 24.28], [0.175, 3.006, 17.974], [3.292, 8.642, 19.8], [5.129, 3.133, 18.409], [3.56, 3.378, 17.079], [0.452, 8.246, 22.748], [4.284, 6.502, 22.272], [4.656, 4.008, 15.638], [0.546, 8.25, 20.636], [2.672, 3.347, 19.166], [4.832, 9.988, 20.088], [-0.178, 7.096, 15.6], [8.763, 2.946, 16.821], [0.452, 1.246, 22.747], [7.143, 1.249, 24.278], [2.735, 1.707, 16.46], [1.063, 10.03, 18.338], [0.788, 1.157, 17.022], [6.681, 4.506, 18.83], [1.888, 8.248, 24.278], [5.341, 6.472, 18.458], [6.811, 6.5, 22.468], [1.565, 9.998, 22.462], [4.233, 2.724, 20.188], [6.607, 10.019, 14.492], [5.224, 4.695, 20.54], [9.581, 4.752, 24.224], [1.634, 10.011, 20.171], [9.582, 8.248, 24.219], [8.288, 6.498, 23.852], [4.282, 3.005, 22.273], [9.535, 6.501, 22.263], [7.14, 4.75, 24.281], [3.033, 2.996, 23.857], [8.288, 9.998, 23.848], [5.699, 1.249, 22.756], [9.538, 10.001, 22.263], [3.034, 9.996, 23.854], [1.014, 10.052, 15.729], [1.125, 4.563, 18.818], [5.733, 1.298, 20.642], [6.914, 7.946, 18.748], [3.034, 6.496, 23.857], [5.7, 8.25, 22.756], [8.959, 6.247, 16.675], [7.943, 2.998, 18.83], [3.7, 8.574, 16.278], [4.124, 6.653, 20.067], [3.664, 6.686, 12.346], [8.631, 8.534, 19.53], [6.322, 3.366, 13.838], [3.193, 10.206, 14.743], [7.47, 7.625, 16.831], [8.555, 0.717, 19.794], [2.792, 6.473, 14.474], [0.396, 0.997, 20.637], [0.625, 0.542, 12.392], [6.204, 9.826, 18.679], [1.042, 4.801, 14.585], [4.858, 8.602, 13.322], [8.854, 0.005, 15.06], [2.108, 4.759, 16.878], [10.261, 6.215, 18.24], [1.631, 7.885, 17.132], [9.194, 0.834, 17.478], [10.32, 2.054, 15.521], [9.399, 4.571, 15.696], [5.059, 6.622, 15.633]]}, "run_times": ["melt and quench of 2 cells with the learned potential PET-MAD, 64 runs (164 atoms): 2,915 to 5,634 s each on 4 vCPUs (AMD EPYC, Intel Xeon).", "r²SCAN relaxation, 128 runs (164 atoms): 361 to 2,056 s each on 16 vCPUs (AMD EPYC, Intel Xeon).", "HSE06 single point, 4 runs (164 atoms): 862 to 1,192 s each on 16 vCPUs (AMD EPYC)."]}